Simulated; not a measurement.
{"formula": "IrAu2Zn8", "space_group": "Immm", "property": "Bader charges", "method": {"name": "r²SCAN, with Bader's analysis of the density", "program": "our DFT code", "known_error": "In our tests on over 100 crystals, our DFT code's and VASP's mean charges of an element differed by 0.01 e in the median, and by about 0.3 e at most, in perchlorates, where our DFT code's match a calculation with all the electrons."}, "notes": ["A Bader charge is not an oxidation state: in a salt it's usually smaller, and in an alloy it also counts how the atoms share the space.", "Our own script averages the atoms' charges, and gives any maximum of the density on a bond between two like atoms of a non-metal or metalloid to those atoms.", "Electrons between the atoms, as in an electride, count as an atom's unless the density has a maximum there.", "The values leave out spin–orbit coupling."], "values": {"mean_charges_e": {"Ir": -1.14, "Au": -0.95, "Zn": 0.38}, "mean_basin_volumes_Å3": {"Ir": 20.4, "Au": 22.3, "Zn": 12.7}}, "structure": {"cell": {"a": 4.012, "b": 7.328, "c": 11.335}, "sites": [["Ir", "2a", 0, 0, 0], ["Au", "4i", 0, 0, 0.3188], ["Zn", "4h", 0, 0.2375, 0.5], ["Zn", "4j", 0.5, 0, 0.1564], ["Zn", "8l", 0, 0.2672, 0.1515]], "relaxed_in": "r²SCAN", "starting_structure": "a calculated one from the Alexandria database"}, "ground_state": {"method": "r²SCAN", "program": "our DFT code", "energy_above_hull_meV_per_atom": 5, "magnetic_order": "none"}, "run_times": {"this_property": ["Our DFT code, r²SCAN single point with Bader charges (11 atoms, 540 k-points): 43 s on 4 vCPUs (AMD EPYC)."]}}